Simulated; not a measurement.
{"formula": "ScNb3S6", "space_group": "P6_322", "property": "refractive index and optical absorption", "method": {"name": "r²SCAN by independent particles, moved to HSE06's gap, without excitons, local fields, phonons or spin–orbit coupling", "program": "dft", "known_error": "In our tests on 54 crystals with direct gaps over 1.2 eV, it missed the refractive index measured below the gap by 3% on average, while Abbe numbers were about a quarter too high, and absorption near the edge was often only half the measured."}, "notes": ["Coordinates of k are in the reciprocal axes of the conventional cell."], "caution": "The crystal's structure or ground state is in some doubt; see the notes after the results.", "structure": {"cell": {"a": 5.809, "c": 12.968}, "sites": [["Sc", "2c", "1/3", "2/3", 0.25], ["Nb", "2a", 0, 0, 0], ["Nb", "4f", "1/3", "2/3", 0.5012], ["S", "12i", -0.0003, 0.3317, 0.1212]], "relaxed_in": "r²SCAN", "starting_structure": "a guess, made by putting other elements into another crystal's structure, and relaxing or resizing it with learned potentials"}, "values": {"refractive_index_at_long_wavelengths": 3.5, "electronic_permittivity": 12.3, "refractive_index_at_589_nm": 4.6, "refractive_index_at_589_nm_by_polarisation": {"across c": 5.02, "along c": 3.6}, "birefringence_at_long_wavelengths": 0.495, "birefringence_at_589_nm": 1.424, "abbe_number": null, "onset_of_direct_absorption_at_1_per_μm_eV": 1.38, "onset_above_band_gap_eV": 0.66, "onset_of_direct_absorption_at_10_per_μm_eV": 1.93, "direct_absorption_at_589_nm_per_μm": 18, "efficiency_of_an_ideal_solar_cell_0.5_μm_thick_by_direct_absorption_percent": 13.7}, "ground_state": {"method": "r²SCAN", "program": "dft", "energy_above_hull_meV_per_atom": 0, "magnetic_order": "none"}, "notes_on_the_results": {"notes": ["Every transition is moved up by 0.49 eV, which makes the least direct gap 1.18 eV, as in HSE06. The band gap in HSE06 is 0.72 eV, and without phonons nothing is absorbed between the two.", "The transition across r²SCAN's least direct gap, at a point near k = (0, 0, 0.14), is weak: its Kane energy 2|p|²/m is 0.09 eV, as a mean over polarisations (0.14 across c and 0.00 along c). The first transition at that point whose mean Kane energy is 1 eV or more lies 0.21 eV higher.", "The polarisations' onsets lie close together: their spread, from where one reaches 1 per μm to where all do, is 0.08 eV.", "Up to 8 eV, the mean ε₂, smoothed by 0.1 eV, has peaks of 15 at 2.4 eV, 9.7 at 4.1 eV and 11 at 6.1 eV.", "Light of 589 nm lies above the direct gap, so the index there is the real part of a complex one, which we haven't tested and which can change fast with the wavelength. The mean index doesn't rise from 656 nm to 486, where it is 4.30 and 3.64, so it has no Abbe number.", "Sunlight (AM1.5G) offers 59.8 mA/cm² above the band gap of 0.72 eV, of which a film 500 nm thick on a mirror, with no reflection at its front, absorbs 34.9 by direct transitions. With only the radiative loss of a perfect absorber with that gap, a film's efficiency would be 13.7%. With so indirect a gap a real film also absorbs with a phonon's help, as silicon does, and could be far more efficient.", "The onsets share the error of HSE06's gap. In our tests on 27 semiconductors to which it gave under 1 eV, HSE06 missed the measured gap by 0.2 eV on average.", "The remaining notes are on the crystal's structure and ground state.", "In r²SCAN, a gap as narrow as this crystal's is often half the real one, or less."]}, "run_times": {"this_property": ["HSE06 single point with band energies (20 atoms, 75 k-points, bands at 6 k-points): 63 s on 16 vCPUs (AMD EPYC).", "HSE06 single point (20 atoms, 75 k-points): 29 s on 16 vCPUs (AMD EPYC).", "r²SCAN single point with independent-particle optics (20 atoms, 108 k-points, 200 bands, k·p interpolation between the k-points): 1.8 min on 4 vCPUs (AMD EPYC).", "r²SCAN single point with independent-particle optics (20 atoms, 108 k-points, 1 k-point for the optics, 68 empty bands): 37 s on 4 vCPUs (AMD EPYC).", "Together these used 34 vCPU-minutes."]}}